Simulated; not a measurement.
{"formula": "Co2RhIr2", "space_group": "Cmmm", "property": "orbital make-up of the electronic states", "method": {"name": "r²SCAN, with Löwdin's projections of the states", "program": "our DFT code", "known_error": "In our tests on 61 crystals, our DFT code and VASP agreed within 0.05 eV on a centre and 1 point on a share nine times in ten, but another choice of orbitals often changes a share by 10 to 60% of itself, and typically moves a centre by 0.1 eV, or by 0.3 for an early metal's d and 0.7 for a metal's p."}, "notes": ["Our DFT code projects the states on free atoms' orbitals, made orthogonal by Löwdin's method, and our own script averages over energy, so counts and shares are approximate.", "A shell's centre is the mean energy of the middle 80% of its filled states, over all its element's atoms, and its marks are the means around their 10% and 90% points. Its count includes its share of the bonds, so a formally empty shell has one too.", "Energies are from the Fermi level, and states are counted down to −12 eV. A shell may have gaps between its marks, so its centre is a mean and needn't be a level. Weight in a distant band can pull a mark far out, and the centre too.", "Densities of states are of both spins, and are converged to about 5%, except beside narrow peaks and in dips. Those at the Fermi level are averaged over about 0.1 eV, so beside a steep edge they take in its tail.", "The rest of the states lies in shells that aren't named, such as most elements' outer s, or in no orbital, as between the atoms. Most metals' empty p shells aren't projected on, so their neighbours' counts and shares take in part of that weight.", "These states are calculated without spin–orbit coupling, which would split Ir 5d.", "The remaining notes are on the crystal's structure and ground state.", "r²SCAN puts the magnetic metals Cr, Fe and Co too low in energy beside many of their compounds, so one that has been made can seem unstable, most of all where that element is among its competing phases.", "r²SCAN can give a metal moments that are too large, or that the real one lacks, and can choose the wrong order."], "structure": {"cell": {"a": 3.965, "b": 12.304, "c": 2.649}, "sites": [["Co", "4i", 0, 0.2029, 0], ["Rh", "2a", 0, 0, 0], ["Ir", "4j", 0, 0.3882, 0.5]], "relaxed_in": "r²SCAN", "starting_structure": "a calculated one from the Alexandria database"}, "values": {"filled_shells": {"Co 3d": {"electrons_per_atom": 7.6, "centre_eV": -3.09, "lower_mark_eV": -5.5, "upper_mark_eV": -1.0}, "Rh 4d": {"electrons_per_atom": 8.2, "centre_eV": -3.2, "lower_mark_eV": -5.9, "upper_mark_eV": -0.7}, "Ir 5d": {"electrons_per_atom": 8.0, "centre_eV": -3.53, "lower_mark_eV": -6.1, "upper_mark_eV": -0.8}}, "states_at_the_fermi_level_per_eV_per_atom": 1.01, "mean_states_per_eV_per_atom_in_ranges_from_the_fermi_level": {"−1.5 to 0 eV": 1.09, "−0.3 to 0 eV": 0.99, "0 to 0.3 eV": 0.96, "0 to 1.5 eV": 1.12}, "shares_at_the_fermi_level_percent": {"Ir 5d": 36, "Co 3d": 31, "Rh 4d": 27, "the rest": 7}, "states_at_the_fermi_level_per_eV_per_atom_of_its_element": {"Co 3d": 0.78, "Rh 4d": 1.36, "Ir 5d": 0.9}}, "ground_state": {"method": "r²SCAN", "program": "our DFT code", "energy_above_hull_meV_per_atom": 60, "magnetic_order": "antiferromagnetic"}, "notes_on_the_results": {"notes": ["Within 1.5 eV of the Fermi level the density of states, per eV and atom and averaged over about 0.1 eV, is highest (1.52) at +1.00 eV. Within 1.5 eV of the Fermi level it is lowest (0.51) at the upper end of that range."]}, "run_times": {"this_property": ["Our DFT code, r²SCAN single point with density of states (10 atoms, 351 k-points, 2,550-point k-mesh for the density of states, spin-polarised): 58 s on 16 vCPUs (Intel Xeon)."]}}